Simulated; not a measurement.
{"step": "MoCp(NO)* → Mo(NO)* + (Cp)*", "abbreviations": {"Cp": "cyclopentadienyl, C5H5"}, "face": "Mo(110)", "about": "Part of a network of reactions for the thermal atomic layer deposition of Mo on itself. The slab was cut from the crystal at rev-vdW-DF2's lattice (a = 3.149 Å), and is 6.7 Å thick, with its lowest 50% of atoms held. In rev-vdW-DF2's tests of this slab with Cl, CO and an adatom, a finer k-mesh than the energies' moved an energy of adsorption by up to 0.03 eV (1.5%), a wider cell (where the site was the same) by 0.02 eV (0.8%), and more held layers by 0.02 eV (0.9%), where the percentages are of those energies' mean size. ", "method": "Plane-wave PAW DFT in our DFT code. rev-vdW-DF2 made the structures and vibrations, from starts that learned potentials proposed, and r²SCAN+rVV10, optB88-vdW and RPBE are single points on those structures. optB88-vdW is close kin to rev-vdW-DF2, so their agreement shows little, and RPBE has no dispersion, so it binds large fragments too weakly. A star marks what is adsorbed. Each fragment is alone in its cell on a clean face, where a film that grows is crowded and rough. Energies are electronic, with no zero-point energy unless they say so. The slab is Mo64, with its lowest 32 atoms held, in a cell of 1.12 nm² by 25 Å, with a dipole correction. Its k-mesh is 2×2 shifted for structures and 3×3 for energies, which are extrapolated from a Gaussian smearing of 0.2 eV. Each energy had a search for lower electronic states. rev-vdW-DF2's also tested for a magnet, and the other methods have spin only where it found one. Wavenumbers are with the slab held still, so by the reduced mass the stretch of a bond to one of its atoms is too low, by up to about half where that atom is much the lighter. Reactants and products are each at their lowest found, and apart, from runs that aren't among those timed here. Atoms count as bonded within 1.22 times the sum of their covalent radii plus 0.1 Å, and hollows of different stacking aren't told apart.", "search": "The learned potential PET-MAD began 64 scans, and refined the lowest. Another learned potential climbed from 32 copies of the lowest tops. DFT tried 4 of the lowest paths, and a lower one may exist. Moves between sites and conformers are taken to be faster than the step. One calculator jumped between all these structures, which is the likely cause of any warning on its trajectory's energy.", "known_errors": ["Against 15 barriers of small molecules on Ru, Rh, Ir and NiAl, derived from measurements (three are those of functionals that match molecular beams, one of them RPBE), the mean absolute error was 0.41 eV (46% of the mean size) in rev-vdW-DF2, 0.50 (55%) in r²SCAN+rVV10, 0.35 (39%) in optB88-vdW and 0.16 (18%) in RPBE. On average rev-vdW-DF2 put the 7 from the gas 0.56 eV (77%) too low, the 5 splittings on the surface 0.29 eV (31%) too low and the 3 recombinations 0.28 eV (22%) too high. In rev-vdW-DF2, 29 differences between them of over 0.2 eV (0.87 on average) were 58% off, and 86% had the right sign. So rev-vdW-DF2 missed our pass mark (0.2 eV and 25%, with differences under 50% off and 85% right in sign). RPBE met it. Trends between faces are barely tested. No measured case had a halogen, a precursor or a large ligand, or was on Mo or a silicide.", "In all 26 whole reactions that were checked against tabulated enthalpies (of metal halides, carbonyls and RuO₄), all four methods put the way from the gaseous precursor to the film too far uphill, by a mean 1.6 to 1.9 eV a molecule (47% to 57% of the mean size). Their spread doesn't show this error, and how it's shared among the steps is unknown.", "A random 162 steps were searched again on PET-MAD alone, about three times as hard and from another seed. In rev-vdW-DF2 its top was over 0.1 eV lower (about 14% of a typical barrier) in 24, and that much higher in 11. Only 10 of the lower ones were converged saddles that lead to the products, and those were at most 0.5 eV lower.", "As a test of the program alone, VASP made r²SCAN+rVV10 single points on the same structures for 1099 steps of smaller fragments without spin. Its barriers differed from our DFT code's by a mean 0.004 eV (0.6% of their mean size), and by at most 0.03."], "outcome": "On the lowest proposed path DFT couldn't converge this step's saddle, so the barrier is only an estimate, which may be too high or too low. The top is no stationary point: DFT relaxed it with its reacting coordinates held where PET-MAD's path was highest, and with springs on any other bond within the adsorbate that was about to part. ", "reaction_energy_eV": {"rev-vdW-DF2": 0.12, "r²SCAN+rVV10": 0.18, "optB88-vdW": 0.2, "RPBE": 0.49, "range": "0.37 eV, 149% of their mean size (0.08 eV without RPBE)", "signs": "agree"}, "in_rev-vdW-DF2": {"apart": {"MoCp(NO)*": "Mo to 4 Mo; C to 1 Mo; N to 3 Mo; O to 2 Mo", "Mo(NO)*": "Mo to 4 Mo; N to 3 Mo; O to 1 Mo", "(Cp)*": "C to 2 Mo (×4); C to 1 Mo"}, "at_the_top": {"bonds_to_the_slab_Å": {"Mo1–Mo(s)": [2.47, 2.55, 2.96, 3.28], "C6–Mo(s)": [2.28], "N12–Mo(s)": [2.06, 2.16], "O13–Mo(s)": [2.06, 2.18]}, "own_bonds_Å": {"Mo1–C2": 2.29, "C2–C4": 1.43, "C4–C6": 1.47, "Mo1–C8": 2.68, "C6–C8": 1.48, "Mo1–C10": 2.27, "C2–C10": 1.44, "C8–C10": 1.42, "Mo1–N12": 1.99, "N12–O13": 1.62}, "bader_charge_e": -1.61, "bader_charges_e": {"Mo1": 0.68, "C2": -0.18, "C4": -0.14, "C6": -0.24, "C8": -0.17, "C10": -0.16, "N12": -0.86, "O13": -0.78}, "work_function_eV": {"clean": 4.84, "with_it": 4.08}, "d_band_centre_of_the_bonded_atoms_when_clean_eV": -0.21, "largest_move_of_a_slab_atom_Å": 0.24, "wavenumbers_cm-1": "458i 23 68 103 129 137 165 186 205 286 302 375 410 473 543 574 581 723 738 751 782 801 840 855 913 947 1019 1035 1041 1173 1241 1304 1354 1360 2791 2924 3090 3102 3118"}}, "notes_on_the_results": {"doubts": ["Mo(NO)* has a ligand that touches its Mo only by another atom than the usual N, which is 3.08 Å away."]}, "run_times": ["a search for a fragment's poses with the learned potential PET-MAD (77 atoms): 592 s on 16 vCPUs (AMD EPYC).", "a search for a step's saddles with the learned potential PET-MAD (77 atoms): 3,508 s on 16 vCPUs (AMD EPYC).", "rev-vdW-DF2 search for a saddle and its ends in our DFT code, with the learned potential PET-MAD choosing the steps (77 atoms): 2,445 s on 16 vCPUs (AMD EPYC).", "rev-vdW-DF2 relaxation of a slab in our DFT code (64 atoms): 29 s on 16 vCPUs (AMD EPYC).", "rev-vdW-DF2 single point on a slab in our DFT code, with a search for lower electronic states, 3 runs (64 to 77 atoms): 20 to 467 s each on 16 vCPUs (AMD EPYC).", "r²SCAN+rVV10 single point on a slab in our DFT code, with a search for lower electronic states, 2 runs (64 to 77 atoms): 166 to 205 s each on 16 vCPUs (AMD EPYC).", "optB88-vdW single point on a slab in our DFT code, with a search for lower electronic states, 2 runs (64 to 77 atoms): 41 to 74 s each on 16 vCPUs (AMD EPYC).", "RPBE single point on a slab in our DFT code, with a search for lower electronic states, 2 runs (64 to 77 atoms): 45 to 75 s each on 16 vCPUs (AMD EPYC).", "searches for saddles and their ends with a learned potential, and not DFT (77 atoms): 43 s on one shared H100.", "rev-vdW-DF2 force constants of an adsorbate by finite differences in our DFT code, 3 runs (77 atoms): 405 to 693 s each on 16 vCPUs (AMD EPYC)."]}